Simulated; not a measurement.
{"reaction": "Li(allyl) → Li + allyl", "what": "Loss of allyl from (allyl)lithium as a radical, in the gas", "ligands": {"allyl": "allyl"}, "about": "Each species is calculated as one uncharged molecule in vacuum, in its lowest form found, whatever its form in a real solid, liquid or vapour. Molecules are chosen to fill series, and some have never been made.", "series": ["Loss of allyl from M(allyl) as a radical, in the gas", "Loss of X from LiX as a radical, in the gas"], "method": {"program": "The DFT code, in Gaussian basis sets, with all electrons and scalar relativity (X2C).", "structures": "Shapes, conformers and spins were searched with the learned potential OrbMol-v2. The lowest few of each spin were then relaxed in PBE0-D3(BJ), which also gave the harmonic vibrations. That used x2c-TZVPPall on C and H, and the energies' basis on other atoms.", "energies": "Single points on those structures, each with a search for lower electronic states, in x2c-TZVPPall (quadruple zeta from K on) with added diffuse functions, and with no counterpoise correction. Open shells are unrestricted, and so is a singlet where that lowers it. Each species has the spin that is lowest in ωB97M-V, which is the main method. ωB97M(2) is a double hybrid.", "CCSD(T)": "On restricted Hartree–Fock orbitals, in x2c-TZVPPall, plus MP2's change on going to x2c-QZVPPall with added diffuse functions. Hf to Hg instead have cc-pwCVTZ-PP and cc-pwCVQZ-PP, with core potentials. The valence is correlated, with any shells just under it, and the rest is frozen. It isn't extrapolated to a complete basis. Where CCSD(T)'s reference wasn't Hartree–Fock's lowest determinant, both runs of MP2 kept that reference, by maximum overlap. ", "thermal_terms": "An ideal gas at 1 bar, of rigid rotors with PBE0-D3(BJ)'s unscaled harmonic vibrations. The entropy of modes under about 100 cm⁻¹ is damped by Grimme's formula. Only one conformer counts, so entropies and free energies of floppy molecules are rough. All the methods share these terms, and the spin–orbit shift.", "charges_and_bond_orders": "Intrinsic charges and spin populations come from the DFT code's own form of intrinsic atomic orbitals, and bond orders are Wiberg–Mayer indices in similar orbitals.", "spin_orbit_coupling": "Only degenerate radicals' first-order lowering is counted, from their PBE0 orbitals, or for a free atom from the DFT code's built-in PBE atom."}, "check_against_measurements": "This reaction counts as unchecked, as the check had too few cases like it. On 36 measured main-group bond enthalpies (nearly all to H, halogens or alkyls, and none of them to Ga or In), ωB97M-V is off by a mean of 10 kJ/mol (3.1%), and passes the marks that were set beforehand.", "check_of_the_search": "Of 139 random reactions that were searched again, with 2.5 times the effort and other random starts, 0 of 263 species and 2 of 32 saddles came out over 4 kJ/mol lower. The largest fall in a barrier was 41 kJ/mol (13%). The reaction enthalpies moved by a mean of 0.1 kJ/mol (0.04%). That leaves out 1 whose repeat hadn't ended.", "doubts": ["Some of these results are doubtful; see the notes after them."], "products_less_reactants": {"enthalpy_at_298_K_kJ_per_mol": {"ωB97M-V": 219.3, "PBE0-D3(BJ)": 199.9, "r²SCAN-D4": 195.6, "ωB97M(2)": 210.9, "CCSD(T)": 209.4}, "agreement": "The 5 values agree on its sign. They span 24 kJ/mol, or 11% of ωB97M-V's.", "its_parts_kJ_per_mol": {"ωB97M-V electronic energy": 222.5, "spin–orbit shift": 0.0, "PBE0-D3(BJ) zero-point energy": -7.2, "heating to 298 K": 4.1}, "PBE0-D3(BJ)_entropy_at_298_K_J_per_mol_K": 120, "ωB97M-V_Gibbs_energy_at_1_bar_kJ_per_mol": {"298 K": 183, "500 K": 159, "700 K": 135}, "D3(BJ)_dispersion's_part_of_PBE0's_value_kJ_per_mol": 3.0}, "the_broken_bond_in_PBE0-D3(BJ)": {"ligand": "allyl", "binds": "by 3 of its 3 possible donor atoms", "distances_Å": {"Li–C": [2.02, 2.067, 2.067]}, "sum_of_those_bonds'_orders": 0.29, "ligand's_intrinsic_charge_e": -0.92, "ligand's_Bader_charge_e": -0.88, "electronic_energy_to_part_the_unrelaxed_fragments_kJ_per_mol": 223, "their_relaxation_afterwards_kJ_per_mol": {"the rest": 0, "the ligand": -22}}, "ceilings_on_the_rate": {"method": "A rough ceiling, as no path was searched: the equilibrium constant, times the rate at which the two products would rejoin if every collision of hard spheres 5 Å across did so, and at most kT/h. A barrier to rejoining, a change of spin or the need to line up makes the real rate lower, perhaps by powers of ten. It's the forward rate alone, in the high-pressure limit, so a small molecule at a reactor's pressure can be far slower, and a surface far faster. The rates aren't checked against measurements, and an error of 10 kJ/mol changes one 8-fold at 300 °C. The methods share their entropies, whose error can be tenfold too, and isn't in the spread.", "200 °C": {"log10_of_the_rate_per_s": {"ωB97M-V": -7.7, "PBE0-D3(BJ)": -5.6, "r²SCAN-D4": -5.1, "ωB97M(2)": -6.8, "CCSD(T)": -6.6}, "spread_across_methods_in_powers_of_ten": 2.6, "in_ωB97M-V": {"set_by": "the products' parting", "ΔH_kJ_per_mol": 220, "log10_of_the_prefactor_of_exp(−ΔH/RT)_per_s": 16.5}}, "300 °C": {"log10_of_the_rate_per_s": {"ωB97M-V": -3.5, "PBE0-D3(BJ)": -1.8, "r²SCAN-D4": -1.4, "ωB97M(2)": -2.8, "CCSD(T)": -2.6}, "spread_across_methods_in_powers_of_ten": 2.2, "in_ωB97M-V": {"set_by": "the products' parting", "ΔH_kJ_per_mol": 220, "log10_of_the_prefactor_of_exp(−ΔH/RT)_per_s": 16.5}}, "400 °C": {"log10_of_the_rate_per_s": {"ωB97M-V": -0.6, "PBE0-D3(BJ)": 0.9, "r²SCAN-D4": 1.2, "ωB97M(2)": 0.1, "CCSD(T)": 0.2}, "spread_across_methods_in_powers_of_ten": 1.8, "in_ωB97M-V": {"set_by": "the products' parting", "ΔH_kJ_per_mol": 219, "log10_of_the_prefactor_of_exp(−ΔH/RT)_per_s": 16.4}}}, "species": [{"species": "Li(allyl)", "name": "(allyl)lithium", "formula": "C3H5Li", "spin": "singlet", "starts_relaxed": {"by the learned potential": 24, "by DFT, until clearly higher": 1}, "in_PBE0-D3(BJ)": {"bonds_to_the_centre": [{"ligand": "allyl", "count": 1, "binds": "by 3 of its 3 possible donor atoms", "distances_Å": {"Li–C": [2.02, 2.067, 2.067]}, "sum_of_those_bonds'_orders": 0.29, "ligand's_intrinsic_charge_e": -0.92}], "centre's_charge_e": {"intrinsic": 0.92, "Bader": 0.88}, "dipole_moment_D": 3.71, "highest_filled_level_eV": -4.83, "orbital_gap_eV": 3.92, "zero_point_energy_kJ_per_mol": 181.0, "entropy_at_298_K_J_per_mol_K": 276, "strongest_harmonic_infrared_bands_[cm⁻¹,km/mol]": [[668, 168], [742, 111], [770, 95], [1261, 98], [1574, 299]], "atoms_Å": "Li 0.000 0.000 0.000; C -0.859 1.572 -1.032; C 0.522 1.719 -0.923; C 1.486 0.760 -1.219; H -1.264 0.857 -1.751; H -1.520 2.380 -0.754; H 0.868 2.591 -0.369; H 2.535 0.975 -1.077; H 1.260 -0.017 -1.952"}}, {"species": "Li", "name": "lithium atom", "formula": "Li", "spin": "doublet", "⟨S²⟩_in_ωB97M-V": 0.75, "in_PBE0-D3(BJ)": {"centre's_intrinsic_spin_population": 1.0, "dipole_moment_D": 0.0, "highest_filled_level_eV": -3.81, "orbital_gap_eV": 3.04, "zero_point_energy_kJ_per_mol": 0.0, "entropy_at_298_K_J_per_mol_K": 139, "atoms_Å": "Li 0.000 0.000 0.000"}}, {"species": "allyl", "name": "allyl radical", "formula": "C3H5", "smiles": "[CH2]C=C", "spin": "doublet", "⟨S²⟩_in_ωB97M-V": 0.783}], "notes_on_the_results": {"doubts": ["The DFT code warned of allyl in CCSD(T) (reference not lowest), so that method's value is less sure."]}, "run_times": ["search over shapes, conformers and spins, with the learned potential OrbMol-v2, 2 runs (8 to 9 atoms): 24 to 25 s each on 4 vCPUs (AMD EPYC).", "PBE0-D3(BJ) relaxations and vibrations, in the DFT code, 3 runs (1 to 9 atoms): 8 to 49 s each on 4 vCPUs (AMD EPYC).", "single points in four functionals, with PBE0's charges and bond orders, in the DFT code, 3 runs (1 to 9 atoms): 13 to 58 s each on 4 vCPUs (AMD EPYC).", "CCSD(T) in a triple-zeta basis, and MP2 in a quadruple-zeta one, in the DFT code, 3 runs (8 to 9 atoms): 11 to 34 s each on 8 vCPUs (AMD EPYC).", "CCSD(T) in a triple-zeta basis, and MP2 in a quadruple-zeta one, in the DFT code (1 atoms): 5 s on 4 vCPUs (AMD EPYC).", "PBE0-D3(BJ) single points of the two unrelaxed fragments, in the DFT code (1 atoms): 6 s on 4 vCPUs (AMD EPYC)."]}